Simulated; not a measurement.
{"formula": "Ba8PtAu4", "space_group": "R-3m", "property": "relaxed structure and formation energy", "method": {"name": "r²SCAN", "program": "our DFT code", "known_error": "On alloys and other crystals with few anions or none in our tests, it missed measured formation enthalpies by 0.05 eV per atom and volumes by 1.5% on average. Its competing phases and elements may have used any of our builds. Put on one zero, their energies agreed within 0.13 meV per atom in nine of ten, but about one magnetic run in fifty ended in another state."}, "notes": ["A learned potential took the relaxation's first steps, and DFT finished it. No distortion of lower symmetry was looked for, except any that an order of spins or orbitals brings, so the crystal may be unstable against one.", "The values with spin–orbit coupling rest on a further run, with no atom moved. All the others leave it out. In our tests on six compounds, our DFT code and VASP differed by 0.01 eV per atom on average in the coupling's effect on the formation energy.", "The hull is built from a list of measured and predicted phases of these elements, in the same method. Most of those were relaxed by a learned potential and then loosely by DFT, which in a few left the potential's cell as it was.", "In our tests the cohesive energies of 22 transition metals missed by 0.4 eV per atom on average, and a compound carries its elements' errors in proportion.", "The states at the Fermi level are averaged over about 0.1 eV.", "A label such as Ba1 counts that element's sites, in the structure's order.", "The formation energy is relative to bcc Ba, fcc Pt and fcc Au.", "Our list of phases has no other structure of this formula, so none was compared."], "values": {"formation_energy_eV_per_atom": -0.651, "energy_above_hull_meV_per_atom": 22, "cohesive_energy_eV_per_atom": 3.39, "band_gap_eV": 0.0, "states_at_fermi_level_per_eV_per_atom": 0.58, "unenhanced_sommerfeld_coefficient_mJ_per_K2_per_mol_of_atoms": 1.37, "density_g_per_cm3": 5.99, "volume_Å3_per_atom": 44.42, "magnetic_order": "none", "formation_energy_with_spin_orbit_eV_per_atom": -0.635, "band_gap_with_spin_orbit_eV": 0.0, "states_at_fermi_level_with_spin_orbit_per_eV_per_atom": 0.58, "dimensions_of_bonding": 3, "is_polar": false, "nearest_neighbours_Å": {"Ba–Pt": 3.2, "Ba–Au": 3.23}, "neighbours": {"Ba1": "3 Au at 3.23 Å", "Ba2": "1 Pt at 3.20 Å and 3 Au (2 at 3.26 and 1 at 3.42 Å)", "Pt": "6 Ba at 3.20 Å [octahedron]", "Au1": "6 Ba at 3.42 Å [octahedron]", "Au2": "6 Ba (2 at 3.23 and 4 at 3.26 Å) [octahedron, angles 86 to 94°]"}, "lowest_mixture_of_other_formulas": [{"formula": "Ba3Au2", "space_group": "R-3", "share_of_atoms": 0.385, "formation_energy_eV_per_atom": -0.657, "structure_is_from": "the Materials Project"}, {"formula": "BaAu", "space_group": "Pnma", "share_of_atoms": 0.308, "formation_energy_eV_per_atom": -0.789, "structure_is_from": "the Materials Project"}, {"formula": "Ba3Pt", "space_group": "R-3", "share_of_atoms": 0.308, "formation_energy_eV_per_atom": -0.579, "structure_is_from": "our own calculations"}], "energy_above_that_mixture_meV_per_atom": 22}, "structure": {"cell": {"a": 9.374, "c": 22.762}, "sites": [["Ba", "6c", 0, 0, 0.2438], ["Ba", "18h", 0.1589, 0.8411, 0.0828], ["Pt", "3a", 0, 0, 0], ["Au", "3b", 0, 0, 0.5], ["Au", "9d", 0.5, 0, 0.5]], "relaxed_in": "r²SCAN", "before_relaxation": {"source": "a calculated one from the Alexandria database", "space_group": "R-3m", "cell": {"a": 9.472, "c": 22.827}, "sites": [["Ba", "6c", 0, 0, 0.2446], ["Ba", "18h", 0.1588, 0.8412, 0.0827], ["Pt", "3a", 0, 0, 0], ["Au", "3b", 0, 0, 0.5], ["Au", "9d", 0.5, 0, 0.5]]}}, "notes_on_the_results": {"notes": ["No lower state came from starting with parallel spins."]}, "run_times": {"relaxation_and_ground_state": ["The learned potential PET-MAD, first guess at the structure, which DFT may not use (13 atoms): 11 s on 4 vCPUs (AMD EPYC).", "Our DFT code, r²SCAN single point, 4 runs (13 atoms): from 16 s (4×4×4 k-mesh, light settings) to 53 s (4×4×4 k-mesh, spin-polarised, light settings) on 4 vCPUs (AMD EPYC), summing to 2.2 min.", "Our DFT code, r²SCAN relaxation, 3 runs (13 atoms): from 7 s (4×4×4 k-mesh, 4 steps) to 25 s (50 k-points, 6 steps) on 16 vCPUs (AMD EPYC), summing to 51 s.", "Our DFT code, r²SCAN single point with band energies (13 atoms, 108 k-points, bands at 60 k-points): 15 s on 16 vCPUs (AMD EPYC).", "Our DFT code, r²SCAN single point with density of states (13 atoms, 50 k-points, 400-point k-mesh for the density of states): 12 s on 16 vCPUs (AMD EPYC).", "Our DFT code, r²SCAN+SOC single point with density of states (13 atoms, 50 k-points, 400-point k-mesh for the density of states): 58 s on 16 vCPUs (AMD EPYC).", "Together these used 46 vCPU-minutes."]}}